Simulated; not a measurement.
{"formula": "Mg2RuIn", "space_group": "Imm2", "property": "optical response and colour of a metal", "method": {"name": "r²SCAN", "program": "dft", "known_error": "In our tests on 21 metals, its reflectance near 633 nm missed the measured one by 4 percentage points in the median, but by 19 to 28 in copper, TiN and AuAl₂, and in an earlier test by 38 in VN."}, "notes": ["The spectrum is that of independent particles, without local fields or spin–orbit coupling. The free electrons' damping isn't calculated, but taken as 0.1 eV. The transitions between bands are smeared by 0.1 eV, and their lifetimes, which would smooth peaks and dips, are left out.", "A reflectance is a flat surface's at normal incidence, and the colour is that of its mirror reflection in daylight. They and ε are means over polarisations. The film is free-standing and has that mean ε, and the sunlight is AM1.5G. The sphere is far smaller than the wavelength, and a value for a range is a mean over photon energy. The dip is the lowest clear local minimum from 390 to 750 nm, and its place is only rough.", "The lowest plasmon is taken as the first energy at which ε₁ rises through zero with an ε₂ under 2, or under 5 if that zero is sharp. The strongest peak of energy loss can lie far higher. Over 8 eV ε₁ often grazes zero, so the plasmon can be many eV wide, and another zero could have counted. Its energy hasn't been tested against measurement."], "structure": {"cell": {"a": 3.535, "b": 4.422, "c": 8.966}, "sites": [["Mg", "2a", 0, 0, 0], ["Mg", "2b", 0, 0.5, 0.2343], ["Ru", "2a", 0, 0, 0.5009], ["In", "2b", 0, 0.5, 0.7616]], "relaxed_in": "r²SCAN", "starting_structure": "a calculated one from the Alexandria database"}, "values": {"unscreened_plasma_energy_of_free_electrons_eV": 3.41, "least_unscreened_plasma_energy_over_polarisations_eV": 2.14, "polarisation_of_plasmon_and_onset": "along b", "lowest_plasmon_eV": 13.75, "interband_onset_eV": null, "reflectance_percent": {"450 nm": 48, "550 nm": 48, "633 nm": 47, "650 nm": 48}, "permittivity_at_633_nm": {"ε1": 9.1, "ε2": 17}, "dip_in_reflectance": {"wavelength_nm": 610, "reflectance_percent": 46}, "interband_ε2": {"0.5 eV": 2.2, "0.75 eV": 2.8, "1 eV": 8.4, "1.25 eV": 17, "1.5 eV": 21, "2 eV": 17, "3 eV": 22, "5 eV": 9.1}, "colour_CIELAB": {"L*": 75, "a*": -1, "b*": -1, "C*": 1}, "sunlight_absorbed_by_an_opaque_piece_percent": 51, "daylight_through_a_10_nm_film_percent": 24, "width_of_hyperbolic_range_eV": 0.31, "absorption_of_a_small_sphere_in_water_um2_per_um3": {"400 to 700 nm": 9.6, "700 to 1350 nm": 3.5}, "mean_interband_ε2_from_800_to_2500_nm": 10}, "ground_state": {"method": "r²SCAN", "program": "dft", "energy_above_hull_meV_per_atom": 37, "magnetic_order": "none"}, "notes_on_the_results": {"notes": ["The free electrons' plasma energy is 3.41 eV (2.1 along a, 4.6 along b and 3.0 along c). The plasmon is given for light polarised along b, where the crystal conducts best. That polarisation's ε₁ first rises through zero at 0.89 eV, but with an ε₂ of 5.8 that is too damped to count as a plasmon. The lowest zero that is sharp, or has little loss, is the plasmon at 13.75 eV.", "Up to 8 eV, the mean ε₂ of the transitions between bands has local peaks of 21 at 1.6 eV and 25 at 3.2 eV. For light polarised along b, the ε₂ of the transitions between bands is already over 1 at 0.3 eV, the lowest energy that is looked at, so no onset is given. A clear window, in which it stays under 1 just above the plasmon, is looked for only where the plasmon lies under 5 eV.", "At 633 nm, depending on the polarisation, it reflects 44% along a, 45% along b and 53% along c, a contrast of 10 points by the unrounded values.", "Between 0.5 and 5 eV, a small sphere of it in water absorbs with its most prominent peak at 0.86 eV, where its cross-section for each volume is 6.0 μm² per μm³ and ε is −3.0 + 5.6i for the polarisation that absorbs most. By 5 eV that cross-section has risen further, to 55. The sphere's plasmon needs ε₁ near −3.5 and a small ε₂.", "From 0.52 eV to 0.83 eV the crystal is hyperbolic: ε₁ is negative for one polarisation and positive for another, and in both larger in size than ε₂. The loss matters least at 0.65 eV, where ε is 12 + 3.9i along a, −28 + 9.3i along b and 12 + 6.2i along c. Its lower end is set by the positive ε₁, and just beyond it ε is 5.1 + 5.7i along a. Its upper end is set by the negative ε₁, and just beyond it ε is −4.9 + 5.5i along b."]}, "run_times": {"this_property": ["r²SCAN single point with independent-particle optics (4 atoms, 864 k-points, 52 bands, k·p interpolation between the k-points): 66 s on 4 vCPUs (AMD EPYC)."]}}